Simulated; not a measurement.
{"formula": "Mn2PdO6", "space_group": "C2/m", "property": "orbital make-up of the electronic states", "method": {"name": "r²SCAN+U+rVV10 (U = 1.7 eV on Mn), with Löwdin's projections of the states", "program": "our DFT code", "known_error": "In our tests on eleven compounds of Cr to Ni, VASP's U, which acts on other orbitals than our DFT code's, gave the d states 1 to 9 points more of the valence edge, in one made the lowest empty state another band's, and moved the d states' centre up by up to 0.4 eV and the anion's p down by up to 0.6 in the five where those were compared, while another choice of orbitals often changes a share by 10 to 60% of itself."}, "notes": ["Our DFT code projects the states on free atoms' orbitals, made orthogonal by Löwdin's method, and our own script averages over energy, so counts and shares are approximate.", "A shell's centre is the mean energy of the middle 80% of its filled states, over all its element's atoms, and its marks are the means around their 10% and 90% points. Its count includes its share of the bonds, so a formally empty shell has one too.", "What a shell has below the lowest energy that is counted, as in the 2s bands of N, O and F, is left out, so its count can be short.", "Energies are from the valence-band top, and states are counted down to −12 eV. A shell may have gaps between its marks, so its centre is a mean and needn't be a level. Weight in a distant band can pull a mark far out, and the centre too.", "The U lowers the filled states of the shell that it acts on and raises the empty ones, so these figures depend on its size.", "The shares of the highest filled and the lowest empty state are means over any states that are degenerate with them. Those within 0.3 eV can differ, since a flatter band nearby can outweigh that state.", "The rest of the states lies in shells that aren't named, such as most elements' outer s, or in no orbital, as between the atoms. Most metals' empty p shells aren't projected on, so their neighbours' counts and shares take in part of that weight.", "The remaining notes are on the crystal's structure and ground state.", "In our tests on oxides, the gap in r²SCAN with a U missed measured ones by 0.5 eV on average, and was about as often too wide as too narrow.", "r²SCAN+U+rVV10 can choose the wrong magnetic order, or give one to a crystal that really has none."], "structure": {"cell": {"a": 12.155, "b": 2.918, "c": 5.533, "beta": 98.15}, "sites": [["Mn", "4i", 0.331, 0, 0.6625], ["Pd", "2a", 0, 0, 0], ["O", "4i", 0.1646, 0, 0.1114], ["O", "4i", 0.1748, 0, 0.5642], ["O", "4i", 0.4887, 0, 0.7531]], "relaxed_in": "r²SCAN+U+rVV10 (U = 1.7 eV on Mn)", "starting_structure": "a calculated one from the Alexandria database"}, "values": {"filled_shells": {"Mn 3d": {"electrons_per_atom": 4.8, "centre_eV": -4.05, "lower_mark_eV": -6.3, "upper_mark_eV": -1.6}, "Pd 4d": {"electrons_per_atom": 7.9, "centre_eV": -3.67, "lower_mark_eV": -6.3, "upper_mark_eV": -0.7}, "O 2p": {"electrons_per_atom": 4.8, "centre_eV": -3.13, "lower_mark_eV": -5.9, "upper_mark_eV": -0.8}}, "shares_within_0.3_eV_of_the_valence_band_top_percent": {"O 2p": 63, "Pd 4d": 26, "Mn 3d": 8, "the rest": 4}, "shares_within_0.3_eV_of_the_conduction_band_bottom_percent": {"O 2p": 40, "Mn 3d": 27, "Pd 4d": 25, "the rest": 8}, "shares_of_the_highest_filled_state_percent": {"O 2p": 67, "Pd 4d": 25, "Mn 3d": 6, "the rest": 2}, "shares_of_the_lowest_empty_state_percent": {"Mn 3d": 44, "O 2p": 36, "Pd 4d": 12, "the rest": 9}}, "ground_state": {"method": "r²SCAN+U+rVV10", "program": "our DFT code", "energy_above_hull_meV_per_atom": 75, "magnetic_order": "antiferromagnetic"}, "run_times": {"this_property": ["Our DFT code, r²SCAN+U+rVV10 single point with density of states (18 atoms, 135 k-points, 950-point k-mesh for the density of states, spin-polarised): 72 s on 16 vCPUs (AMD EPYC)."]}}